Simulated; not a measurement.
{"formula": "IrI4", "space_group": "C2/m", "property": "electric field gradients and quadrupole couplings", "method": {"name": "r²SCAN+rVV10", "program": "dft", "known_error": "These runs use's own PAW data, which differ from the ground state's."}, "notes": ["The gradients are for atoms at rest. Vzz is the tensor's principal value of largest size. A coupling is the size of eQVzz/h, for the isotope's tabulated quadrupole moment Q (Stone, IAEA, INDC(NDS)-0833, 2021). A site's number counts its element's sites in the structure's order.", "Spin–orbit coupling is left out, which can move the gradients at and beside Ir and I. In our tests it moved some heavy elements' by next to nothing, and Bi's in Bi₂Se₃ by over half.", "The remaining notes are on the crystal's structure and ground state.", "In our tests on compounds of Rh, Ir, Pd, Pt or Au with oxygen or a halogen, the gap in r²SCAN+rVV10 was typically 30 to 50% narrower than HSE06's, which may itself be too wide.", "With spin–orbit coupling a gap in r²SCAN+rVV10 is usually too narrow, so it needn't be nearer the real one than the gap without."], "values": {"sites": {"Ir": {"Vzz_1e21_V_per_m2": 4.24, "asymmetry": 0.53, "Vzz_axis": "at 61° to its shortest bond (to I)", "isotope": "191Ir", "quadrupole_coupling_size_MHz": 83.7, "highest_NQR_line_MHz": 43.7}, "I1": {"Vzz_1e21_V_per_m2": 124, "asymmetry": 0.02, "isotope": "127I", "quadrupole_coupling_size_MHz": 2060, "highest_NQR_line_MHz": 618}, "I2": {"Vzz_1e21_V_per_m2": -50.2, "asymmetry": 0.37, "isotope": "127I", "quadrupole_coupling_size_MHz": 835, "highest_NQR_line_MHz": 244}, "I3": {"Vzz_1e21_V_per_m2": -69.3, "asymmetry": 0.32, "isotope": "127I", "quadrupole_coupling_size_MHz": 1152, "highest_NQR_line_MHz": 339}}}, "structure": {"cell": {"a": 6.776, "b": 11.913, "c": 11.243, "beta": 105.22}, "sites": [["Ir", "4g", 0, 0.1658, 0], ["I", "4i", 0.0802, 0, 0.3983], ["I", "4i", 0.2196, 0, 0.1325], ["I", "8j", 0.2375, 0.3197, 0.1401]], "relaxed_in": "r²SCAN+rVV10", "starting_structure": "a calculated one from the Alexandria database"}, "ground_state": {"method": "r²SCAN+rVV10", "program": "dft", "energy_above_hull_meV_per_atom": 55, "magnetic_order": "none"}, "notes_on_the_results": {"notes": ["By Löwdin's projections in the DFT code, Ir's d orbitals hold 8.04 electrons, and dxy + dx²−y² − (dxz + dyz)/2 − dz² is +0.01, with z along the axis of Vzz. These counts move charge from anions to cations, so they compare only between sites with like neighbours, and to about 0.03 electron. A positive imbalance makes Vzz more positive, but uneven p orbitals, which aren't counted, often outweigh it.", "The gradient at Ir is less sure than the known error says."]}, "run_times": {"this_property": ["r²SCAN+rVV10 single point with electric field gradients (10 atoms, 96 k-points): 50 s on 4 vCPUs (Intel Xeon).", "r²SCAN+rVV10 single point (10 atoms, 96 k-points): 12 s on 16 vCPUs (AMD EPYC).", "Together these used 6.5 vCPU-minutes."]}}